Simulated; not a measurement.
{"formula": "C10H9CdNO8", "space_group": "P-1", "property": "effective masses", "method": {"name": "r²SCAN+rVV10 without spin–orbit coupling or phonons, as the bare bands' conductivity masses, averaged over each edge's carriers at 300 K", "program": "The DFT code and BoltzTraP2 26.3.1"}, "notes": ["A carrier's mass is the harmonic mean over directions.", "The distance to the next band is the least at one k-point, among the states within 0.1 eV of the edge.", "A density-of-states mass gives the effective density of states at 300 K, and can lie under the conductivity mass where a band isn't parabolic.", "Values are capped at 50 mₑ. A heavier mass is only rough, and the interpolation's noise can make it far too light.", "Coordinates of k are in the reciprocal axes of the conventional cell.", "The remaining notes are on the crystal's structure and ground state.", "The gap in r²SCAN+rVV10 is typically 20 to 30% too narrow, by our tests."], "caution": "Some of these results are doubtful; see the notes after them.", "structure": {"cell": {"a": 4.876, "b": 10.729, "c": 11.918, "alpha": 114.87, "beta": 91.25, "gamma": 94.7}, "sites": [["N", "2i", 0.0567, 0.3249, 0.1689], ["H", "2i", 0.0404, 0.434, 0.0613], ["H", "2i", -0.0198, 0.7441, 0.5303], ["H", "2i", -0.0377, 0.9437, 0.3633], ["H", "2i", 0.0629, 0.2178, 0.2776], ["H", "2i", 0.2041, 0.9229, 0.4381], ["H", "2i", 0.2489, 0.7059, 0.4274], ["H", "2i", 0.2883, 0.1544, 0.1134], ["H", "2i", 0.3964, 0.2796, 0.0586], ["H", "2i", 0.4176, 0.4339, 0.6103], ["Cd", "2i", 0.4382, 0.8751, 0.2179], ["C", "2i", 0.0461, 0.1433, 0.9535], ["C", "2i", 0.0173, 0.6957, 0.7313], ["C", "2i", 0.0292, 0.5725, 0.8555], ["C", "2i", 0.185, 0.6062, 0.6484], ["C", "2i", 0.2176, 0.2244, 0.0764], ["C", "2i", 0.204, 0.4842, 0.7771], ["C", "2i", 0.1996, 0.7285, 0.5225], ["C", "2i", 0.2817, 0.5013, 0.6732], ["C", "2i", 0.313, 0.3735, 0.8076], ["C", "2i", 0.37, 0.86, 0.6099], ["O", "2i", 0.1116, 0.8856, 0.3551], ["O", "2i", 0.1669, 0.0646, 0.8635], ["O", "2i", 0.2058, 0.838, 0.0455], ["O", "2i", 0.2444, 0.3646, 0.9037], ["O", "2i", 0.2597, 0.6118, 0.5427], ["O", "2i", 0.32, 0.9673, 0.5954], ["O", "2i", 0.4731, 0.2979, 0.7311], ["O", "2i", 0.4592, 0.1396, 0.3112]], "relaxed_in": "r²SCAN+rVV10", "starting_structure": "a measured one from the Crystallography Open Database"}, "values": {"electron_mass_mₑ": 18, "electron_masses_by_direction_mₑ": {"at 12° from c": 9.5, "at 11° from a": 19, "normal to the ac plane": "over 50"}, "electron_mass_within_layers_mₑ": 26, "electron_density_of_states_mass_mₑ": 13, "effective_density_of_conduction_states_at_300_K_per_cm3": 1.1e+21, "conduction_bottom_at": "near k = (−0.07, 0.16, 0.34)", "distance_to_the_next_conduction_band_eV": 0.03, "hole_mass_mₑ": 39, "hole_masses_by_direction_mₑ": {"at 15° from [10−1]": 20, "at 6° from b": "over 50", "at 28° from the normal to the bc plane": "over 50"}, "hole_mass_within_layers_mₑ": "over 50", "hole_density_of_states_mass_mₑ": 19, "effective_density_of_valence_states_at_300_K_per_cm3": 2.1e+21, "valence_top_at": "zone-boundary point k = (0.5, −0.5, 0.5)", "distance_to_the_next_valence_band_eV": 0.0}, "ground_state": {"method": "r²SCAN+rVV10", "program": "dft", "energy_above_hull_meV_per_atom": 205, "magnetic_order": "none"}, "notes_on_the_results": {"notes": ["Electrons, whose edge lies at a point near k = (−0.07, 0.16, 0.34): 9.47 mₑ at 12° from c, 19.2 at 11° from a and 200 normal to the ac plane, with a harmonic mean of 18.4. Within the layers the mass runs from 18.3 mₑ at 9° from a to 47.2 at 13° from b, with a harmonic mean of 26.3. Their density-of-states mass, with all bands and valleys, is 12.6 mₑ. At the edge's own wavevector, the next band lies 0.17 eV higher. Among the states within 0.1 eV of the edge, that vertical distance falls to about 0.03 eV.", "Holes, whose edge lies at the zone-boundary point k = (0.5, −0.5, 0.5): 19.5 mₑ at 15° from [10−1], 66 at 6° from b and 90 at 28° from the normal to the bc plane, with a harmonic mean of 38.7. Within the layers the mass runs from 44.3 mₑ at 17° from the normal to the bc plane to 67 at 16° from b, with a harmonic mean of 53, or 47.0 with the heavier counted as 50. Their density-of-states mass, with all bands and valleys, is 18.9 mₑ. At the edge's own wavevector, the next band lies 0.03 eV lower. Among the states within 0.1 eV of the edge, that vertical distance falls to zero.", "A check of the slopes at some points suggests that the interpolation makes the holes about 10% too heavy.", "The remaining notes are on the crystal's structure and ground state.", "Its volume ends 5% smaller than in the measured structure from which it began. The calculation leaves out thermal and zero-point expansion."], "on_the_method": {"known_error": "We have no test on bands as narrow as its electrons' and holes', whose masses depend strongly on the functional, and whose real carriers often hop as small polarons."}}, "run_times": {"this_property": ["r²SCAN+rVV10 single point with band energies, 6 runs (58 atoms, 16 k-points): from 8 s (bands at 2 k-points) to 61 s (bands at 320 k-points) on 16 vCPUs (AMD EPYC), summing to 3.6 min.", "BoltzTraP2, band interpolation and Boltzmann transport (58 atoms, 10 bands, 383 irreducible k-points): 5 s on 4 vCPUs (AMD EPYC).", "Together these used 59 vCPU-minutes."]}}